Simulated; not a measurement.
{"formula": "Y3Co4B4N3", "space_group": "I4/mmm", "property": "magnetic ground state among collinear orders", "method": {"name": "r²SCAN", "program": "dft", "known_error": "On metals of V to Ni other than oxides and halides in our tests, it told rightly whether a magnet has a net moment or is an antiferromagnet in 82 of 96, made strong magnets' net moments 14% too large on average, and gave moments to 13 of 22 that have no magnetic order. Its competing phases and elements may have used any of our builds. Put on one zero, their energies agreed within 0.13 meV per atom in nine of ten, but about one magnetic run in fifty ended in another state."}, "values": {"magnetic_order": "none", "kind_of_order_is_decided_in_this_method": true, "net_moment_μB_per_formula_unit": 0.0}, "structure": {"cell": {"a": 3.466, "c": 25.137}, "sites": [["Y", "2a", 0, 0, 0], ["Y", "4e", 0, 0, 0.3001], ["Co", "8g", 0, 0.5, 0.1017], ["B", "4e", 0, 0, 0.1457], ["B", "4e", 0, 0, 0.4405], ["N", "2b", 0, 0, 0.5], ["N", "4e", 0, 0, 0.2061]], "relaxed_in": "r²SCAN", "starting_structure": "a calculated one, made by putting other elements into a structure from the Materials Project or the Crystallography Open Database and relaxing it with the learned potential PET-OMat"}, "ground_state": {"method": "r²SCAN", "program": "dft", "energy_above_hull_meV_per_atom": 34}, "notes_on_the_results": {"notes": ["No lower state came from starting with parallel or opposed spins."]}}